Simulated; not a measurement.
{"formula": "Nb2Cr4Zn3C3", "space_group": "C2/c", "property": "magnetic ground state among collinear orders", "method": {"name": "r²SCAN", "program": "dft", "known_error": "On metals of V to Ni other than oxides and halides in our tests, it told rightly whether a magnet has a net moment or is an antiferromagnet in 82 of 96, made strong magnets' net moments 14% too large on average, and gave moments to 13 of 22 that have no magnetic order. Its competing phases and elements may have used any of our builds. Put on one zero, their energies agreed within 0.13 meV per atom in nine of ten, but about one magnetic run in fifty ended in another state."}, "notes": ["The moments are spins alone, and a site's is that within a sphere whose radius is about 0.4 of its atom's shortest bond.", "A label such as Cr1 counts that element's sites, in the structure's order.", "r²SCAN puts the magnetic metals Cr, Fe and Co too low in energy beside many of their compounds, so one that has been made can seem unstable, most of all where that element is among its competing phases.", "Plain r²SCAN's moments in the antiferromagnetic metals that we tested were about right where the measured ones are large, but 1 to 2 μB too high where those are about 2 μB or less. Plain r²SCAN also gives moments, small or large, to many metals that have no magnetic order."], "caution": "Some of these results are doubtful; see the notes after them.", "values": {"magnetic_order": "antiferromagnetic", "kind_of_order_is_decided_in_this_method": true, "net_moment_μB_per_formula_unit": 0.0, "site_moments_μB": {"Nb": [0.03, -0.03], "Cr1": [1.34, -1.34], "Cr2": [1.32, -1.32]}, "list_of_orders": [{"order": "the ground state's order (spins opposed in all of the Cr2–Cr2 pairs at 2.58 Å, all of the Cr1–Cr1 pairs at 2.58 Å, all of the Cr1–Cr2 pairs at 2.60 Å and none at 4.40 Å)", "energy_meV_per_magnetic_atom": -26}, {"order": "parallel spins (1.0 μB on Cr)", "energy_meV_per_magnetic_atom": 0}, {"order": "spins opposed in half of the Cr2–Cr2 pairs at 2.58 Å, half of the Cr1–Cr1 pairs at 2.58 Å, half of the Cr1–Cr2 pairs at 2.60 Å and half at 4.40 Å", "energy_meV_per_magnetic_atom": 0.5}]}, "structure": {"cell": {"a": 8.835, "b": 5.1, "c": 13.045, "beta": 103.07}, "sites": [["Nb", "8f", 0.0453, 0.0826, 0.8911], ["Cr", "8f", 0.1088, 0.4127, 0.0774], ["Cr", "8f", 0.2263, 0.4181, 0.4227], ["Zn", "4e", 0, 0.4442, 0.25], ["Zn", "8f", 0.2366, 0.1525, 0.2505], ["C", "4c", 0.25, 0.25, 0], ["C", "8f", 0.083, 0.2489, 0.4998]], "relaxed_in": "r²SCAN", "starting_structure": "a calculated one from the Open Quantum Materials Database"}, "ground_state": {"method": "r²SCAN", "program": "dft", "energy_above_hull_meV_per_atom": 45}, "notes_on_the_results": {"notes": ["By their coarse meshes of k-points, the list's energies can be several meV off.", "Spins are opposed in all of the Cr2–Cr2 pairs at 2.61 Å and in all of the Cr1–Cr1 pairs at 2.61 Å. The spins form (001) layers 2.0 to 4.4 Å apart, two up and two down.", "This is the lowest state found from 58 collinear starts. The list's distances and energies, per Cr, are from rougher runs with fewer k-points, on the structure relaxed from parallel spins. With the two compared states relaxed and with the full k-points, this state lies 38 meV per Cr below parallel spins. The list leaves out further states, from +4.0 up."]}}